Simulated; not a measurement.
{"property": "XPS core-level shifts at a defect", "host": "hexagonal La₂O₃", "formula": "La2O3", "space_group": "P-3m1", "defect": "a vacancy of O next to an interstitial H", "symbol": "v_O–H_i(+1)", "charge": 1, "series": ["Core-level shifts of the host's atoms around an interstitial guest next to a vacancy of O in hexagonal La₂O₃"], "method": "Every value is calculated by DFT, and not measured, in the plane-wave PAW program VASP 6.6.1. The cell has 120 sites, on a lattice from r²SCAN in our DFT code, with one mean-value k-point, a cutoff of 410 eV and the PAW files H, La and O. The start is the lowest state of this charge in an earlier search of many sites, shapes and spins, in r²SCAN and HSE06. Its relaxation is in the meta-GGA r²SCAN, as a closed shell. That state's bonds, charges and core levels are used to choose at most three atoms, within 5.5 Å of the defect. On that structure, r²SCAN, the screened hybrid HSE06 and the GGA PBEsol give each one's binding energy as the difference of two total energies (ΔSCF), without and with a whole core hole. Its electron leaves the cell, the valence electrons relax, and the atoms and the other core electrons are held. The hole has no spin, and there is no spin–orbit coupling. Such an energy holds a constant of the PAW file, so only its shift is given, from a reference in the same supercell. Our own code aligns each cell with the perfect one by its far atoms' core levels, and takes out the potential of a charged defect's images, as Kumagai and Oba's point charges (Phys. Rev. B 89, 195205) in the crystal's calculated static permittivity. Bader charges are from critic2, with the smooth valence density summed in the whole density's basins, so they can differ from all-electron ones. The warm-ups start from neutral atoms' density, which in a charged cell draws a harmless warning from VASP's mixer (BRMIX).", "definitions": "A positive shift is to a higher binding energy. It's that between two peaks of one sample, with one Fermi level, in the limit of few defects. A defect that moves the Fermi level also moves all the peaks together, which isn't counted. A charged defect's own potential is counted, with no screening by free carriers or by a nearby defect of the other sign. The initial-state part is from the Kohn–Sham core level in the ground state, and the screening part is the rest, which is negative where the electrons screen the hole better than at the reference. The final state is the one that an SCF with a closed shell reached, and there are no satellites, widths or intensities. Few atoms lie beside a dilute defect, so a shift doesn't show that its peak could be seen. A small v is a vacancy.", "lab_check": "This method missed its lab check, whose mark was a mean miss of 25%. On 36 shifts of a host's atom with one or two known bonds changed, r²SCAN's mean miss was 0.63 eV, or 56% of the measured shifts' mean size (59% in HSE06 and 52% in PBEsol). Of the 34 that were measured at 0.3 eV or more, it gave 33 the right sign and 1 almost no shift, but it gave the smaller shift of Si–H in silicon the wrong sign. All are lines of O, C, Si, Ge or As, so no metal's line was checked, and none was measured at a lone defect in a bulk crystal. They are of the same bond at a surface, at an interface or in a film, where its strain, screening and charge differ. Our shift was too large in 13 of the 14 where our defect was charged (mostly O–H), and too small in 15 of the 22 where it was neutral. On 6 shifts between two forms of a guest, mostly in heavily doped or implanted samples, r²SCAN's mean miss was 2.55 eV (89%), with every sign right. Most of that miss is from two shifts in SiO₂ between forms of opposite charge, which it made about 2.5 times too large.", "known_error": "In our tests in r²SCAN, a cell about twice as large moved 35 shifts at 16 charged defects by a mean 0.02 eV (1.5% of their mean size) and at most 0.08, and 12 shifts at 6 neutral ones by a mean 0.04 eV (6%) and at most 0.15, at a deep defect in silicon. A cutoff of 600 eV with harder PAW files for the light elements moved 20 shifts by a mean 0.01 eV (0.7%). Like atoms' core levels in the perfect cells differ by up to 0.04 eV, and mostly by under 0.01, so a shift of under 0.1 eV means little. Searching 61 defects again, with three times the random moves, found a lower state at 7 of their 183 stable charges (4%).", "notes": ["The H fills the vacancy, so this is simply H on that site.", "A list of an atom's neighbours stops at twelve or fourteen, and may skip mere contacts, so more atoms can lie within its range of lengths.", "H has no core level."], "lines": [{"line": "O 1s", "atom": "O17", "which": "of the O at and around the defect, the one with the largest initial-state shift, which is on or near a site of its own, 5.1 Å from the nearest part of the defect", "neighbours_in_r²SCAN": "4 La at 2.31 to 2.45 Å", "Bader_charge_in_r²SCAN_e": -1.36, "against": "the line of O on the same kind of site in the perfect crystal", "shift_eV": {"r²SCAN": 0.2, "HSE06": 0.21, "PBEsol": 0.19}, "shift_from_the_mean_line_of_all_its_sites_eV": {"r²SCAN": 0.33, "HSE06": 0.34, "PBEsol": 0.32}, "agreement_between_methods": "The three methods agree on the sign. They span 0.02 eV, or 10% of their mean size.", "parts_in_r²SCAN_eV": {"initial_state": 0.19, "screening": 0.01}, "alignment_and_images_included_in_r²SCAN_eV": 0.09, "reference_sites_in_r²SCAN": [{"share": 0.33, "neighbours": "6 La at 2.73 Å", "Bader_charge_e": -1.44, "shift_from_the_mean_eV": -0.26}, {"is_this_atom's": true, "share": 0.67, "neighbours": "4 La at 2.37 to 2.45 Å", "Bader_charge_e": -1.36, "shift_from_the_mean_eV": 0.13}]}], "structure_in_r²SCAN": {"shape": "One H lies on a 6-fold site of O, with 6 La at 2.82 Å and 6 O at 3.06 to 3.07 Å. The empty site of O is of kind 1 of 2, which has 6 La at 2.73 Å in the perfect crystal.", "largest_force_eV_per_Å": 0.02, "triplet_above_the_closed_shell_at_this_structure_and_k_point_eV": 4.31, "nearest_and_most_shifted_atoms": {"columns": "atom, x, y and z (Å from the defect's middle), Bader charge (e), and initial-state shift (eV; La 3d and O 1s) from its own site in the perfect crystal, or for one of the defect's own atoms from its reference", "rows": ["H1 0.002 -0.001 0.000 -0.70 –", "La2 2.044 -1.182 1.539 +2.06 +0.14", "La3 -0.001 -2.357 -1.545 +2.06 +0.15", "La4 -0.001 2.358 1.545 +2.06 +0.14", "La5 2.042 1.184 -1.541 +2.06 +0.14", "La6 -2.046 1.184 -1.541 +2.06 +0.14", "La7 -2.045 -1.183 1.540 +2.06 +0.14", "O8 1.918 -1.105 -2.118 -1.37 +0.17", "O9 1.919 1.107 2.116 -1.37 +0.17", "O10 -1.921 1.106 2.117 -1.37 +0.17", "O11 -1.922 -1.105 -2.117 -1.37 +0.17", "O12 0.000 -2.221 2.116 -1.37 +0.16", "O13 -0.002 2.223 -2.118 -1.37 +0.16", "O14 1.967 -3.406 0.000 -1.44 +0.12", "O15 3.934 0.001 -0.001 -1.44 +0.11", "O16 -1.969 3.407 0.000 -1.44 +0.12", "O17 -0.002 -4.572 -2.188 -1.36 +0.19", "O18 -0.001 4.572 2.188 -1.36 +0.18", "O19 3.965 -2.286 2.185 -1.36 +0.18", "O20 3.963 2.288 -2.186 -1.36 +0.18", "O21 -3.967 2.288 -2.185 -1.36 +0.18", "O22 -3.966 -2.286 2.186 -1.36 +0.18"]}, "primitive_cell_Å": ["3.9352 0.0000 0.0000", "-1.9676 3.4080 0.0000", "0.0000 0.0000 6.1270"], "supercell_matrix": [[2, 4, 0], [2, -2, 0], [-1, -2, -2]], "nearest_image_Å": 13.6}, "run_times": ["r²SCAN relaxation in VASP, with core levels and a triplet's single point (120 atoms): 1,522 s on 16 vCPUs (AMD EPYC).", "r²SCAN relaxation of the perfect cell in VASP, with core levels (120 atoms): 1,021 s on 16 vCPUs (AMD EPYC).", "r²SCAN single points without a core hole and with each, in VASP, from a semilocal warm-up, 2 runs (120 atoms): 2,306 to 2,395 s each on 16 vCPUs (AMD EPYC).", "HSE06 single point without a core hole, in VASP, from a semilocal warm-up, 2 runs (120 atoms): 1,601 to 1,659 s each on 16 vCPUs (Intel Xeon).", "HSE06 single point with a core hole, in VASP, from a semilocal warm-up, 3 runs (120 atoms): 1,027 to 1,883 s each on 16 vCPUs (AMD EPYC, Intel Xeon).", "PBEsol single points without a core hole and with each, in VASP, from a semilocal warm-up, 2 runs (120 atoms): 440 to 1,007 s each on 16 vCPUs (AMD EPYC).", "PBEsol single point without a core hole, in VASP, from a semilocal warm-up (120 atoms): 292 s on 16 vCPUs (AMD EPYC).", "r²SCAN single point in VASP, and its Bader charges in critic2, 2 runs (120 atoms): 481 to 1,947 s each on 16 vCPUs (AMD EPYC)."]}